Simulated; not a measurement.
{"formula": "AuSbAs2", "space_group": "R3m", "property": "band gap", "method": {"name": "HSE06, without phonons or spin–orbit coupling, but for the values that name the coupling", "program": "dft", "known_error": "In our tests HSE06 closed several narrow gaps, of up to 0.3 eV, and an optical one of 0.75 eV. A zero can also be false where the real crystal has a lower symmetry."}, "structure": {"cell": {"a": 3.895, "c": 19.647}, "sites": [["Au", "3a", 0, 0, 0], ["Sb", "3a", 0, 0, 0.2469], ["As", "3a", 0, 0, 0.49], ["As", "3a", 0, 0, 0.7438]], "relaxed_in": "r²SCAN", "starting_structure": "a calculated one from the Alexandria database"}, "values": {"band_gap_eV": 0.0, "band_gap_with_spin_orbit_eV": 0.0}, "ground_state": {"method": "r²SCAN", "program": "dft", "energy_above_hull_meV_per_atom": 126, "band_gap_eV": 0.0, "band_gap_with_spin_orbit_eV": 0.0, "magnetic_order": "none"}, "notes_on_the_results": {"notes": ["When HSE06 is made self-consistent with spin–orbit coupling, there is still no gap.", "The remaining notes are on the crystal's structure and ground state.", "Another structure of this formula, one from Alexandria in space group C2/m, lies 91 meV per atom below the crystal."]}, "run_times": {"this_property": ["HSE06 single point with band energies (4 atoms, 196 k-points, bands at 10 k-points): 38 s on 16 vCPUs (Intel Xeon).", "r²SCAN+SOC single point with band energies (4 atoms, 338 k-points, with a search for the band edges over many further k-points): 12 s on 16 vCPUs (Intel Xeon).", "HSE06+SOC single point with band energies (4 atoms, 196 k-points, bands at 3 k-points): 2.3 min on 16 vCPUs (AMD EPYC).", "Together these used 50 vCPU-minutes."]}}